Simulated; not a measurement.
{"formula": "Gd3Sc5O12", "space_group": "Ia-3d", "property": "lattice thermal conductivity", "of": {"temperature_K": 300}, "method": {"name": "the phonons' Boltzmann equation with three-phonon, four-phonon and isotope scattering but none by spins, and wave-like tunnelling between branches, on forces from r²SCAN", "program": "The DFT code, phono3py 4.13 and FourPhonon 1.3, with our own scripts for the force constants and the isotopes' scattering", "known_error": "In our test of r²SCAN near 300 K on 44 crystals that are bonded in three dimensions, it lay typically 13% above single crystals' measured values and 50% above polycrystals', and one in ten was off by a factor of 2. None of those was a metal or a magnet, or held hydrogen. Our tests used an earlier version of our scripts."}, "notes": ["The crystal is taken as perfectly ordered, and any mixing of its elements on one kind of site, as in a solid solution, would usually lower the conductivity, and greatly if their masses differ widely.", "The conductivity is a mean over directions, for the perfect lattice as it is at 0 K, whether or not that survives to this temperature.", "The force constants were fitted to the forces in 18 randomly displaced supercells, with Born charges found by perturbation theory with PBEsol, on the crystal as relaxed in that.", "The strongest bonds set the cubic forces' share, which says little of a loosely held atom.", "The carriers' medians are weighted by the heat that each mode carries, and that of the free path needn't be the product of the other two. These medians follow whichever modes still carry the heat, so more scattering can raise them.", "Branches are counted from the lowest at each wavevector.", "The phonons' mesh has 125 wavevectors, and a listed mode's share of the heat is that of all its equivalent wavevectors together. The modes nearest Γ also stand for the longer waves that the mesh misses, so their shares, and those of the lowest frequencies, depend on the mesh.", "Tunnelling between branches is in the conductivity, and is left out of the shares of the heat and of the medians.", "An element's sites are numbered in the order in which the structure lists them.", "The heat capacity and the diffusivity too are the vibrations' alone.", "Wavevectors q are in the reciprocal axes of the conventional cell.", "The remaining notes are on the crystal's structure and ground state.", "The gap in r²SCAN is typically 20 to 30% too narrow, by our tests.", "r²SCAN can choose the wrong magnetic order, or give one to a crystal that really has none."], "caution": "The crystal's structure or ground state is in some doubt; see the notes after the results.", "structure": {"cell": {"a": 12.865}, "sites": [["Gd", "24c", 0.125, 0, 0.25], ["Sc", "16a", 0, 0, 0], ["Sc", "24d", 0.375, 0, 0.25], ["O", "96h", 0.0248, 0.059, 0.6516]], "relaxed_in": "r²SCAN", "starting_structure": "a calculated one from the Alexandria database"}, "values": {"conductivity_W_per_m_K": 2.5, "isotopically_pure_conductivity_W_per_m_K": 2.5, "conductivity_in_100_nm_grains_W_per_m_K": 1.9, "frequency_below_which_heat_is_carried_in_100_nm_grains_cm-1": {"50%": 46, "90%": 271}, "percent_of_heat_by_the_lowest_three_branches_in_100_nm_grains": 67, "lattice_thermal_diffusivity_mm2_per_s": 1.0, "isochoric_heat_capacity_MJ_per_m3_K": 2.45, "heat_carriers": {"median_free_path_nm": 38, "median_speed_km_per_s": 3.0, "median_lifetime_ps": 12, "percent_of_heat_capacity_that_carries_half_the_heat": 0.2}, "frequency_below_which_heat_is_carried_cm-1": {"50%": 45, "90%": 166}, "percent_of_heat_by_frequency_cm-1": {"0 to 50": 69, "50 to 100": 14, "100 to 150": 6, "150 to 200": 2, "200 to 250": 2, "250 to 300": 2, "300 to 350": 1, "over 350": 4}, "percent_of_heat_by_branch": {"1": 33, "2": 21, "3": 24, "4": 1, "5": 2, "6": 0, "7 to 240": 19}, "modes_that_carry_the_most_heat": [{"branch": 3, "at": "q = (1/5, 1/5, 0)", "equivalent_wavevectors": 12, "frequency_cm-1": 46, "speed_km_per_s": 5.9, "lifetime_ps": 14, "percent_of_heat": 19.9}, {"branch": 1, "at": "q = (1/5, 1/5, 0)", "equivalent_wavevectors": 12, "frequency_cm-1": 24, "speed_km_per_s": 3.1, "lifetime_ps": 40, "percent_of_heat": 16.7}, {"branch": 2, "at": "q = (1/5, 1/5, 0)", "equivalent_wavevectors": 12, "frequency_cm-1": 26, "speed_km_per_s": 3.4, "lifetime_ps": 15, "percent_of_heat": 7.3}, {"branch": 1, "at": "q = (2/5, 1/5, 1/5)", "equivalent_wavevectors": 24, "frequency_cm-1": 42, "speed_km_per_s": 3.0, "lifetime_ps": 12, "percent_of_heat": 7.2}, {"branch": 2, "at": "q = (2/5, 1/5, 1/5)", "equivalent_wavevectors": 24, "frequency_cm-1": 42, "speed_km_per_s": 3.0, "lifetime_ps": 8.2, "percent_of_heat": 4.7}, {"branch": 2, "at": "q = (2/5, 0, 0)", "equivalent_wavevectors": 6, "frequency_cm-1": 33, "speed_km_per_s": 3.0, "lifetime_ps": 20, "percent_of_heat": 3.2}, {"branch": 1, "at": "q = (2/5, 0, 0)", "equivalent_wavevectors": 6, "frequency_cm-1": 33, "speed_km_per_s": 3.0, "lifetime_ps": 20, "percent_of_heat": 3.2}, {"branch": 1, "at": "q = (3/5, 1/5, 0)", "equivalent_wavevectors": 24, "frequency_cm-1": 50, "speed_km_per_s": 2.6, "lifetime_ps": 7.4, "percent_of_heat": 2.7}], "heat_capacity_weighted_anharmonic_linewidth_percent_of_frequency": 3.8, "cubic_forces_at_classical_thermal_displacements_percent_of_harmonic": 15, "four_phonon_percent_of_heat_carrying_phonons_scattering": 7, "tunnelling_percent_of_conductivity": 36}, "ground_state": {"method": "r²SCAN", "program": "dft", "energy_above_hull_meV_per_atom": 91, "magnetic_order": "antiferromagnetic", "kind_of_order_is_decided_in_this_method": false}, "notes_on_the_results": {"notes": ["The isotopes' scattering is by Tamura's formula, with each atom's density of modes from our own sum over 4,166 wavevectors, in place of phono3py's widths.", "The forces are those of the antiferromagnetic state that was calculated, at 0 K. Its spins then have less symmetry than the crystal, so the fit averages the force constants over their domains, and misses the harmonic forces by 1.0%. Heat that the spins carry is left out, and so is their scattering of phonons. That scattering would lower the lattice's part, above all where the spins are disordered. In our test at 300 K, MnF₂, MnO and MnTe, and NiO and Fe₂O₃ with a U, came out at 0.7 to 1.4 times their measured conductivities, but Cr₂O₃ at 3.4 times.", "The conductivity may not be converged, since in the relaxation-time approximation it changes by 14% between a coarser mesh of phonons and this one.", "The conductivity would be 5% higher without four-phonon scattering, and unchanged in the relaxation-time approximation.", "Our own correction for the longest sound waves, which phono3py's mesh samples poorly, gives 14% of the conductivity.", "The grains' walls are taken to scatter every phonon. The conductivity in grains includes 0.89 W/(m K) of tunnelling, which was calculated again with the walls' scattering added to the modes' widths.", "Tunnelling isn't calculated again for the mean values without four-phonon scattering and with one isotope of each element, but is held at 0.89 W/(m K).", "By the fitted force constants, the lowest optical mode at Γ is 73 cm⁻¹, with 83% of its kinetic energy on Gd; and the lowest mode of the waves that double the cell, at N, is 55 cm⁻¹, moving the atoms mostly across the wavevector, with 65% of its kinetic energy on Gd, 20% on Sc (11% on Sc2) and 15% on O. A mode can be low because its atoms are heavy, so these shares needn't show which atom is held most loosely.", "A separate calculation of its harmonic spectrum, by frozen waves, found no imaginary mode at its own wavevectors.", "The remaining notes are on the crystal's structure and ground state.", "The magnetic order is undecided, since the lowest states are too close to rank with confidence.", "The gap depends on the order: in r²SCAN and on the same k-points, another state, with a net moment of 7.0 μB per formula unit, has a gap that is 0.07 eV narrower."]}, "run_times": {"this_property": ["Drawing of randomly displaced supercells: 8 s on 4 vCPUs (AMD EPYC).", "r²SCAN single point, 22 runs (spin-polarised): from 1.9 min (240 atoms, 2 k-points) to 9.2 min (400 atoms, 2 k-points) on 16 vCPUs (AMD EPYC), summing to 97 min.", "PBEsol single point, 2 runs (80 atoms, spin-polarised): 28 s (2×2×2 k-mesh) and 61 s (32 k-points) on 16 vCPUs.", "PBEsol relaxation (80 atoms, 2×2×2 k-mesh, spin-polarised, 5 steps): 48 s on 16 vCPUs (AMD EPYC).", "PBEsol single point with band energies, 2 runs (80 atoms, 32 k-points, spin-polarised): 2.0 min (bands at 18 k-points) and 2.9 min (bands at 28 k-points) on 16 vCPUs (AMD EPYC).", "PBEsol DFPT permittivity and Born charges with their ground state (80 atoms, 2×2×2 k-mesh, further k-points of its own for the field's response, spin-polarised): 2.9 min on 16 vCPUs (AMD EPYC).", "phono3py and FourPhonon, phonon Boltzmann transport with three-phonon scattering and randomly sampled four-phonon processes, after a fit of force constants to given forces (80 atoms, 125 three-phonon q-points): 12 min on 60 vCPUs (AMD EPYC).", "Together these used 41 vCPU-hours."]}}